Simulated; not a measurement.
{"material": "amorphous SiO₂/largely crystalline HfO₂ with an oxide layer of U", "family": "dipole layers between amorphous silica and largely crystalline hafnia", "design": {"dopant": "U", "codopant": null, "share": 50}, "added_cations_1e14_per_cm2": {"U": 7.26}, "method": "Learned potentials made this structure. NEP89 quenched the two films, and PET-MAD relaxed them, and then, with every mass set to 25 u, melted the middle of the stack at 5000 K, held it at 3200 K for 4.5 ps, cooled it to 1400 K in 9 ps and then to 100 K, and relaxed it. r²SCAN at 500 eV (PAW, Γ point, dipole correction) then relaxed it for up to 12 steps, towards 0.12 eV/Å. Atoms tagged 0 stayed where the potentials put them, and those tagged 2 moved as one body. The undoped stacks' and crystalline oxides' values were calculated beforehand in the DFT code, with the same PAW files. A threshold shift is the vacuum step of a blank, which is the same stack with a layer of HfO₂, less this stack's.", "check_against_measurements": "This method missed its check: for six elements, differences between mean shifts were 0.32 V off, where 0.25 was allowed and predicting no change gives 0.44. That supports a large change's direction, and not its size. The other quantities are unchecked. No measured shift was compared for U.", "limits": "There is no silicon channel, gate metal or fixed charge, and the layer was put at the interface by hand. The potentials have no explicit long-range electrostatics. PET-MAD's energies favour large dipoles more than r²SCAN's do, so it probably exaggerates differences between layers. The slab's free faces can set its gap. The melt's height is fixed by an assumed volume for each oxide, which the added thickness mostly repeats.", "note": "This is one small glass. Its step scatters from glass to glass by 0.6 to 1.2 V, depending on the layer, so only the mean of many is a prediction. A state's shares are as the DFT code divides it among the atoms, and another division would give other shares.", "zero_of_the_shifts": "The blank only adds HfO₂ to HfO₂, which should shift nothing, yet its vacuum step lies 0.26 ± 0.05 V from that of the stack with no layer, for an unknown cause. So the zero of these shifts is unsure by about that much, and those from the blank were mostly more negative than the measured ones.", "threshold_shift_of_all_cells_V": {"mean": -0.264, "standard_error": 0.067, "cells": 119, "mean_from_the_stack_with_no_layer": -0.005}, "r2SCAN": {"vacuum_step_hafnia_less_silica_eV": -1.491, "slab_gap_eV": 1.506, "highest_filled_state_shares": {"O": 0.95, "Si": 0.0, "Hf": 0.05, "U": 0.0}, "lowest_empty_state_shares": {"O": 0.09, "Si": 0.0, "Hf": 0.0, "U": 0.91}, "threshold_shift_V": -0.405, "largest_force_left_eV_per_angstrom": 0.095, "dopants": {"U": {"effective_coordination_number": 3.92, "oxygen_bond_angstrom": 1.96, "share_of_its_oxygens_on_Si": 0.22, "share_of_its_oxygens_on_Hf": 0.41}}, "Si_O_Si_bridges": 44, "oxygens_on_one_Si": 8, "O_O_bonds": 0}, "structure_from_the_learned_potentials": {"cell_angstrom": [10.5, 10.5, 31.0], "elements": "O O O O Si Si O Si Si Si Si O O Si O O O O Si O O O Si O O O Si Si O Si Si Si Si O O O O Si O O O Si O Si O O O O Si O O O O O O Si Si O Si O O O O O Si O O O O Si O O Hf O O O O O O O O O O O O O O Hf O Hf O Hf O O Hf O O O O O Hf Hf O Hf O O O O O Hf O Hf Hf Hf O Hf O Hf O Hf O O O O O O Hf Hf Hf O Hf O O O Hf Hf Hf O O O O Hf Hf O O O O O O O O O O O O U O O O U U U O O O O O O U O O O U U U O", "tags": "11100110101111110100100100100100010101110111101110000011010011101010010111211112112221122211221212112121222222211222121212121112221211212112111211111111111111111111111111111111", "positions_angstrom": [[1.01, 1.134, 12.266], [8.422, 8.864, 16.125], [8.988, 1.337, 15.069], [1.158, 9.436, 7.438], [10.282, 9.322, 8.245], [8.263, 0.816, 13.678], [2.419, 8.662, 10.277], [3.871, 9.848, 6.753], [0.319, 10.25, 12.85], [7.702, 5.45, 6.704], [2.997, 10.097, 9.835], [4.227, 6.911, 11.083], [0.956, 6.478, 10.671], [6.77, 5.896, 12.565], [4.275, 8.824, 13.067], [8.043, 2.062, 12.695], [6.388, 6.367, 6.505], [5.11, 0.448, 17.029], [8.786, 3.986, 9.097], [4.925, 8.612, 6.583], [10.191, 4.709, 9.272], [4.45, 1.598, 9.074], [5.206, 7.167, 7.266], [0.742, 8.829, 12.19], [5.641, 7.363, 8.831], [8.546, 9.056, 5.665], [4.162, 7.27, 12.678], [4.771, 2.083, 7.561], [7.656, 3.997, 5.97], [1.094, 4.945, 9.999], [1.164, 9.407, 5.827], [3.706, 4.853, 8.161], [9.131, 0.048, 6.068], [4.831, 4.971, 9.37], [3.899, 6.18, 7.225], [8.14, 3.49, 10.472], [9.299, 10.493, 7.697], [7.214, 3.006, 11.711], [7.013, 0.036, 14.365], [5.449, 6.469, 13.31], [9.624, 7.906, 7.784], [0.976, 8.135, 10.743], [2.725, 6.702, 13.177], [1.733, 6.735, 14.456], [3.39, 2.375, 11.421], [0.422, 7.996, 5.418], [1.914, 0.866, 9.918], [6.717, 6.276, 10.971], [5.368, 6.369, 10.073], [3.931, 3.467, 7.329], [6.352, 2.299, 7.429], [4.395, 0.877, 6.518], [0.125, 0.099, 5.361], [2.744, 9.601, 5.568], [9.937, 3.754, 16.875], [1.826, 2.005, 11.133], [9.46, 7.758, 6.148], [5.094, 8.737, 15.667], [7.792, 2.586, 6.775], [8.871, 6.288, 5.928], [6.716, 4.28, 12.55], [1.629, 2.533, 15.404], [3.556, 5.915, 21.982], [8.246, 1.367, 5.785], [4.586, 1.558, 10.692], [8.867, 2.793, 7.986], [9.201, 10.344, 12.791], [2.251, 5.004, 8.86], [7.91, 5.144, 8.31], [9.272, 6.036, 14.322], [3.472, 9.816, 8.34], [10.434, 9.022, 9.82], [1.807, 2.293, 20.289], [6.837, 9.176, 18.185], [1.547, 9.394, 25.636], [10.213, 0.083, 17.17], [6.934, 2.984, 14.985], [0.654, 5.824, 21.772], [8.834, 8.377, 19.664], [6.79, 5.895, 25.639], [3.214, 9.539, 21.914], [6.02, 0.608, 19.939], [1.862, 7.643, 23.819], [9.605, 9.398, 25.586], [9.601, 5.903, 25.594], [0.152, 7.929, 17.284], [0.352, 2.251, 21.694], [5.642, 0.646, 25.208], [4.392, 4.153, 23.626], [8.234, 5.899, 24.117], [3.164, 2.378, 21.979], [4.7, 0.671, 21.527], [4.392, 0.646, 23.621], [7.117, 4.148, 23.823], [7.096, 9.35, 20.35], [7.116, 0.647, 23.823], [0.602, 10.098, 14.434], [4.348, 5.906, 25.584], [8.567, 5.844, 21.982], [8.34, 3.87, 19.881], [5.646, 4.147, 25.211], [7.302, 2.245, 20.261], [7.116, 7.648, 23.826], [4.412, 4.077, 21.547], [1.865, 0.646, 23.819], [9.644, 0.647, 23.633], [9.604, 2.397, 25.588], [6.79, 9.398, 25.639], [1.862, 4.15, 23.814], [2.98, 9.395, 24.103], [4.349, 9.398, 25.576], [9.977, 0.369, 21.451], [4.812, 8.891, 17.791], [0.399, 0.645, 25.214], [9.643, 4.15, 23.634], [5.641, 7.647, 25.212], [8.831, 6.156, 15.905], [0.4, 4.146, 25.215], [3.438, 0.924, 19.877], [0.397, 7.644, 25.217], [0.903, 0.505, 19.927], [1.546, 5.892, 25.637], [8.529, 9.3, 21.988], [1.546, 2.399, 25.63], [2.127, 8.004, 15.392], [5.234, 5.318, 20.068], [4.286, 1.881, 18.126], [2.982, 5.897, 24.106], [8.232, 9.397, 24.115], [4.349, 2.398, 25.575], [9.567, 4.076, 21.45], [6.79, 2.397, 25.635], [2.554, 7.434, 20.101], [4.075, 3.602, 17.082], [8.234, 2.397, 24.114], [9.656, 7.501, 21.405], [2.981, 2.399, 24.101], [4.833, 6.889, 17.707], [8.365, 2.442, 22.02], [9.644, 7.644, 23.633], [0.57, 9.019, 21.316], [4.651, 7.787, 21.468], [2.276, 9.501, 20.078], [4.391, 7.646, 23.623], [1.95, 5.306, 17.91], [0.553, 3.949, 19.891], [5.78, 2.996, 18.912], [10.296, 6.487, 19.567], [5.787, 9.553, 21.997], [4.474, 8.962, 19.762], [6.577, 4.735, 16.643], [6.426, 7.495, 20.801], [2.877, 0.161, 15.65], [1.225, 3.526, 10.869], [4.521, 1.244, 13.675], [1.662, 5.667, 20.025], [8.1, 6.499, 13.28], [9.389, 4.422, 14.176], [0.151, 6.829, 14.03], [8.43, 3.467, 15.81], [5.611, 5.06, 18.183], [1.311, 9.701, 16.311], [1.919, 5.335, 15.231], [2.659, 9.354, 17.993], [2.19, 2.244, 18.138], [6.012, 2.098, 11.137], [3.084, 3.97, 20.039], [7.564, 6.29, 18.473], [9.033, 7.199, 17.861], [5.737, 2.534, 21.611], [7.776, 1.736, 17.443], [4.226, 10.473, 10.853], [4.777, 10.247, 14.594], [8.028, 0.032, 16.748], [1.872, 3.802, 16.64], [8.548, 0.606, 20.076]]}, "structure_after_r2SCAN": {"cell_angstrom": [10.5, 10.5, 31.0], "elements": "O O O O Si Si O Si Si Si Si O O Si O O O O Si O O O Si O O O Si Si O Si Si Si Si O O O O Si O O O Si O Si O O O O Si O O O O O O Si Si O Si O O O O O Si O O O O Si O O Hf O O O O O O O O O O O O O O Hf O Hf O Hf O O Hf O O O O O Hf Hf O Hf O O O O O Hf O Hf Hf Hf O Hf O Hf O Hf O O O O O O Hf Hf Hf O Hf O O O Hf Hf Hf O O O O Hf Hf O O O O O O O O O O O O U O O O U U U O O O O O O U O O O U U U O", "tags": "11100110101111110100100100100100010101110111101110000011010011101010010111211112112221122211221212112121222222211222121212121112221211212112111211111111111111111111111111111111", "positions_angstrom": [[1.076, 1.114, 12.316], [8.621, 8.706, 16.059], [9.225, 1.234, 15.083], [1.158, 9.436, 7.438], [10.282, 9.322, 8.245], [8.422, 0.732, 13.727], [2.47, 8.587, 10.245], [3.871, 9.848, 6.753], [0.48, 10.193, 12.899], [7.702, 5.45, 6.704], [3.022, 10.043, 9.84], [4.318, 6.817, 11.087], [0.98, 6.442, 10.703], [6.905, 5.753, 12.511], [4.38, 8.678, 13.056], [8.098, 1.87, 12.65], [6.388, 6.367, 6.505], [5.512, 0.122, 17.042], [8.786, 3.986, 9.097], [4.925, 8.612, 6.583], [10.197, 4.685, 9.315], [4.45, 1.598, 9.074], [5.206, 7.167, 7.266], [0.879, 8.788, 12.201], [5.641, 7.363, 8.831], [8.546, 9.056, 5.665], [4.298, 7.111, 12.676], [4.771, 2.083, 7.561], [7.656, 3.997, 5.97], [1.114, 4.918, 10.013], [1.164, 9.407, 5.827], [3.706, 4.853, 8.161], [9.131, 0.048, 6.068], [4.868, 4.938, 9.336], [3.899, 6.18, 7.225], [8.186, 3.418, 10.472], [9.299, 10.493, 7.697], [7.281, 2.871, 11.697], [7.209, -0.049, 14.51], [5.626, 6.377, 13.288], [9.624, 7.906, 7.784], [1.021, 8.099, 10.73], [2.909, 6.496, 13.23], [1.88, 6.569, 14.466], [3.447, 2.3, 11.468], [0.422, 7.996, 5.418], [1.94, 0.81, 9.965], [6.801, 6.152, 10.925], [5.44, 6.31, 10.04], [3.931, 3.467, 7.329], [6.352, 2.299, 7.429], [4.395, 0.877, 6.518], [0.125, 0.099, 5.361], [2.744, 9.601, 5.568], [10.269, 3.636, 16.914], [1.879, 1.969, 11.157], [9.46, 7.758, 6.148], [5.254, 8.438, 15.658], [7.792, 2.586, 6.775], [8.871, 6.288, 5.928], [6.799, 4.143, 12.554], [1.916, 2.433, 15.399], [3.792, 5.518, 21.951], [8.246, 1.367, 5.785], [4.621, 1.496, 10.681], [8.867, 2.793, 7.986], [9.36, 10.208, 12.911], [2.251, 5.004, 8.86], [7.91, 5.144, 8.31], [9.452, 5.846, 14.245], [3.472, 9.816, 8.34], [10.478, 9.003, 9.825], [2.095, 1.966, 20.272], [7.146, 8.813, 18.17], [1.839, 9.02, 25.637], [10.388, -0.143, 17.134], [7.288, 2.93, 14.927], [0.955, 5.509, 21.814], [9.095, 7.98, 19.688], [7.081, 5.522, 25.64], [3.492, 9.207, 21.901], [6.347, 0.232, 19.975], [2.153, 7.27, 23.82], [9.897, 9.025, 25.587], [9.893, 5.529, 25.594], [0.364, 7.769, 17.265], [0.648, 1.91, 21.679], [5.934, 0.272, 25.208], [4.684, 3.78, 23.627], [8.526, 5.526, 24.118], [3.443, 2.003, 21.971], [4.992, 0.294, 21.521], [4.684, 0.272, 23.622], [7.409, 3.774, 23.824], [7.367, 8.975, 20.374], [7.408, 0.274, 23.824], [0.918, 10.072, 14.466], [4.64, 5.532, 25.585], [8.871, 5.491, 21.956], [8.636, 3.502, 19.871], [5.938, 3.774, 25.212], [7.603, 1.865, 20.248], [7.408, 7.274, 23.826], [4.709, 3.657, 21.583], [2.157, 0.272, 23.82], [9.936, 0.274, 23.634], [9.895, 2.024, 25.589], [7.082, 9.024, 25.64], [2.154, 3.776, 23.814], [3.272, 9.022, 24.104], [4.64, 9.025, 25.577], [10.262, 0.036, 21.443], [5.125, 8.53, 17.81], [0.691, 0.272, 25.215], [9.935, 3.776, 23.635], [5.933, 7.273, 25.212], [9.012, 5.954, 15.838], [0.692, 3.773, 25.216], [3.734, 0.63, 19.842], [0.689, 7.271, 25.218], [1.198, 0.178, 19.914], [1.838, 5.519, 25.638], [8.821, 8.938, 21.98], [1.838, 2.026, 25.631], [2.241, 7.894, 15.358], [5.69, 4.859, 20.214], [4.516, 1.541, 18.065], [3.274, 5.524, 24.107], [8.524, 9.024, 24.116], [4.641, 2.025, 25.576], [9.845, 3.708, 21.449], [7.082, 2.023, 25.636], [2.986, 7.131, 20.152], [4.346, 3.31, 17.094], [8.526, 2.023, 24.114], [9.968, 7.163, 21.434], [3.273, 2.025, 24.102], [5.161, 6.538, 17.838], [8.668, 2.046, 22.004], [9.936, 7.271, 23.634], [0.864, 8.682, 21.284], [4.879, 7.449, 21.461], [2.572, 9.182, 20.055], [4.683, 7.272, 23.624], [2.365, 5.098, 18.02], [0.871, 3.662, 19.932], [6.025, 2.6, 18.902], [10.736, 6.265, 19.53], [6.064, 9.163, 22.012], [4.758, 8.733, 19.754], [6.86, 4.424, 16.757], [6.612, 7.139, 20.688], [3.199, 0.084, 15.796], [1.293, 3.491, 10.87], [4.775, 0.967, 13.671], [2.021, 5.361, 20.118], [8.275, 6.298, 13.208], [9.627, 4.236, 14.126], [0.324, 6.655, 13.978], [8.751, 3.332, 15.838], [5.932, 4.692, 18.32], [1.583, 9.615, 16.341], [2.051, 5.228, 15.345], [2.94, 9.074, 17.965], [2.425, 1.926, 18.081], [6.06, 2.0, 11.123], [3.422, 3.62, 20.016], [7.97, 5.883, 18.478], [9.328, 6.931, 17.857], [6.04, 2.15, 21.612], [8.043, 1.531, 17.459], [4.27, 10.41, 10.836], [4.986, 9.978, 14.603], [8.202, -0.175, 16.751], [2.161, 3.634, 16.698], [8.866, 0.242, 20.039]]}, "run_times": ["melt and quench of 2 cells with the learned potential PET-MAD, 64 runs (176 atoms): 2,322 to 5,152 s each on 4 vCPUs (AMD EPYC, Intel Xeon).", "r²SCAN relaxation, 127 runs (176 atoms): 468 to 9,899 s each on 16 vCPUs (AMD EPYC, Intel Xeon).", "HSE06 single point, 4 runs (176 atoms): 691 to 1,403 s each on 16 vCPUs (AMD EPYC, Intel Xeon)."]}